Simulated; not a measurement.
{"formula": "Ba2OSe", "space_group": "I-42d", "property": "Bader charges", "method": {"name": "r²SCAN+rVV10, with Bader's analysis of the density", "program": "our DFT code", "known_error": "In our tests on over 100 crystals, our DFT code's and VASP's mean charges of an element differed by 0.01 e in the median, and by about 0.3 e at most, in perchlorates, where our DFT code's match a calculation with all the electrons."}, "notes": ["A Bader charge is not an oxidation state: in a salt it's usually smaller, and in an alloy it also counts how the atoms share the space.", "Our own script averages the atoms' charges, and gives any maximum of the density on a bond between two like atoms of a non-metal or metalloid to those atoms.", "The remaining notes are on the crystal's structure and ground state.", "The gap in r²SCAN+rVV10 is typically 20 to 30% too narrow, by our tests."], "caution": "The crystal's structure or ground state is in some doubt; see the notes after the results.", "values": {"mean_charges_e": {"Ba": 1.44, "O": -1.45, "Se": -1.43}, "mean_basin_volumes_Å3": {"Ba": 28.3, "O": 19.2, "Se": 42.4}}, "structure": {"cell": {"a": 7.501, "c": 8.413}, "sites": [["Ba", "8d", 0.1775, 0.25, 0.125], ["O", "4a", 0, 0, 0], ["Se", "4b", 0, 0, 0.5]], "relaxed_in": "r²SCAN+rVV10", "starting_structure": "a calculated one from the Alexandria database"}, "ground_state": {"method": "r²SCAN+rVV10", "program": "our DFT code", "energy_above_hull_meV_per_atom": 123, "magnetic_order": "none"}, "notes_on_the_results": {"notes": ["The remaining notes are on the crystal's structure and ground state.", "Another structure of this formula, one built by analogy with a form of Ba₂OTe, in space group P4/nmm, lies 95 meV per atom below the crystal."]}, "run_times": {"this_property": ["Our DFT code, r²SCAN+rVV10 single point with Bader charges (8 atoms, 192 k-points): 13 s on 4 vCPUs (AMD EPYC)."]}}